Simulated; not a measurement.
{"formula": "C14H12Br4", "space_group": "P-1", "property": "electric field gradients and quadrupole couplings", "method": {"name": "r²SCAN+rVV10", "program": "dft", "known_error": "In our tests on 74 crystals, 83 quadrupole couplings of various elements lay typically 10% from the measured ones, and within 25% four times in five, though small ones can be far off."}, "notes": ["The gradients are for atoms at rest. Vzz is the tensor's principal value of largest size. A coupling is the size of eQVzz/h, for the isotope's tabulated quadrupole moment Q (Stone, IAEA, INDC(NDS)-0833, 2021). A site's number counts its element's sites in the structure's order.", "Our tests had no ²H. Where water or a CH₃, NH₃ or NH₄ group turns, a measured coupling is an average, and can be far smaller.", "The remaining notes are on the crystal's structure and ground state.", "In a crystal of molecules, the gap in r²SCAN+rVV10 was typically 35 to 45% narrower than by G₀W₀ in our tests."], "structure": {"cell": {"a": 6.591, "b": 7.123, "c": 8.695, "alpha": 84.59, "beta": 77.98, "gamma": 64.51}, "sites": [["C", "2i", 0.0172, 0.091, 0.4745], ["C", "2i", 0.0918, 0.7864, 0.6465], ["C", "2i", 0.1579, 0.143, 0.5479], ["C", "2i", 0.2304, 0.8383, 0.7159], ["C", "2i", 0.2639, 0.021, 0.6655], ["C", "2i", 0.3432, 0.7025, 0.841], ["C", "2i", 0.4086, 0.0836, 0.7392], ["H", "2i", 0.0661, 0.6472, 0.6851], ["H", "2i", 0.1843, 0.2816, 0.5089], ["H", "2i", 0.2561, 0.6086, 0.8988], ["H", "2i", 0.3757, 0.7814, 0.9276], ["H", "2i", 0.4422, 0.0447, 0.2274], ["H", "2i", 0.4577, 0.198, 0.6702], ["Br", "2i", 0.2323, 0.2269, 0.9431], ["Br", "2i", 0.3464, 0.51, 0.2517]], "relaxed_in": "r²SCAN+rVV10", "starting_structure": "a measured one from the Crystallography Open Database"}, "values": {"sites": {"C1": {"Vzz_1e21_V_per_m2": 2.88, "asymmetry": 0.06}, "C2": {"Vzz_1e21_V_per_m2": 2.83, "asymmetry": 0.21}, "C3": {"Vzz_1e21_V_per_m2": 2.82, "asymmetry": 0.17}, "C4": {"Vzz_1e21_V_per_m2": 2.46, "asymmetry": 0.49}, "C5": {"Vzz_1e21_V_per_m2": 2.42, "asymmetry": 0.55}, "C6": {"Vzz_1e21_V_per_m2": 4.95, "asymmetry": 0.26}, "C7": {"Vzz_1e21_V_per_m2": 4.8, "asymmetry": 0.22}, "H1": {"Vzz_1e21_V_per_m2": 2.8, "asymmetry": 0.07, "isotope": "2H", "quadrupole_coupling_size_MHz": 0.194, "highest_NQR_line_MHz": 0.149}, "H2": {"Vzz_1e21_V_per_m2": 2.79, "asymmetry": 0.08, "isotope": "2H", "quadrupole_coupling_size_MHz": 0.193, "highest_NQR_line_MHz": 0.148}, "H3": {"Vzz_1e21_V_per_m2": 2.75, "asymmetry": 0.03, "isotope": "2H", "quadrupole_coupling_size_MHz": 0.19, "highest_NQR_line_MHz": 0.144}, "H4": {"Vzz_1e21_V_per_m2": 2.74, "asymmetry": 0.02, "isotope": "2H", "quadrupole_coupling_size_MHz": 0.189, "highest_NQR_line_MHz": 0.143}, "H5": {"Vzz_1e21_V_per_m2": 2.74, "asymmetry": 0.02, "isotope": "2H", "quadrupole_coupling_size_MHz": 0.189, "highest_NQR_line_MHz": 0.143}, "H6": {"Vzz_1e21_V_per_m2": 2.75, "asymmetry": 0.02, "isotope": "2H", "quadrupole_coupling_size_MHz": 0.19, "highest_NQR_line_MHz": 0.144}, "Br1": {"Vzz_1e21_V_per_m2": 71.6, "asymmetry": 0.02, "Vzz_axis": "towards a neighbouring C", "isotope": "79Br", "quadrupole_coupling_size_MHz": 534, "highest_NQR_line_MHz": 267}, "Br2": {"Vzz_1e21_V_per_m2": 70.7, "asymmetry": 0.04, "Vzz_axis": "towards a neighbouring C", "isotope": "79Br", "quadrupole_coupling_size_MHz": 528, "highest_NQR_line_MHz": 264}}}, "ground_state": {"method": "r²SCAN+rVV10", "program": "dft", "energy_above_hull_meV_per_atom": 108, "magnetic_order": "none"}, "notes_on_the_results": {"notes": ["By Löwdin's projections, Br1's p orbital along the axis of Vzz holds 1.24 electrons, and the two across it 1.96 each on average; Br2's p orbital along the axis of Vzz holds 1.24 electrons, and the two across it 1.96 each on average. These counts move charge from anions to cations, so they compare only between sites with like neighbours, and to about 0.03 electron. In our tests such counts followed large changes of a gradient, but not always those of about 10%."]}, "run_times": {"this_property": ["r²SCAN+rVV10 single point with electric field gradients (30 atoms, 120 k-points): 12 s on 16 vCPUs (AMD EPYC).", "r²SCAN+rVV10 single point (30 atoms, 120 k-points): 18 s on 16 vCPUs (AMD EPYC).", "Together these used 8.0 vCPU-minutes."]}}